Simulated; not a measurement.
{"formula": "La3Ni2Ga7", "space_group": "R-3m", "property": "electric field gradients and quadrupole couplings", "method": {"name": "r²SCAN", "program": "our DFT code", "known_error": "In our tests on 74 crystals, 83 quadrupole couplings of various elements lay typically 10% from the measured ones, and within 25% four times in five, though small ones can be far off."}, "notes": ["The gradients are for atoms at rest. Vzz is the tensor's principal value of largest size. A coupling is the size of eQVzz/h, for the isotope's tabulated quadrupole moment Q (Stone, IAEA, INDC(NDS)-0833, 2021). A site's number counts its element's sites in the structure's order.", "The gradient at Ni is less sure than the known error says. In our repeats of gradients over 0.3 × 10²¹ V/m² that passed our other checks, our DFT code's and VASP's sizes differed by over a quarter at 17 of 48 sites of Ni and 12 of 44 of Ir, against 4% of all others."], "caution": "Some of these results are doubtful; see the notes after them.", "structure": {"cell": {"a": 5.518, "c": 25.997}, "sites": [["La", "3a", 0, 0, 0], ["La", "6c", 0, 0, 0.1458], ["Ni", "6c", 0, 0, 0.3376], ["Ga", "3b", 0, 0, 0.5], ["Ga", "18h", 0.1617, 0.8383, 0.2594]], "relaxed_in": "r²SCAN", "starting_structure": "a calculated one from the Alexandria database"}, "values": {"sites": {"La1": {"Vzz_1e21_V_per_m2": 14.0, "asymmetry": 0.0, "isotope": "139La", "quadrupole_coupling_size_MHz": 70.0, "highest_NQR_line_MHz": 15.0}, "La2": {"Vzz_1e21_V_per_m2": -6.43, "asymmetry": 0.0, "isotope": "139La", "quadrupole_coupling_size_MHz": 32.0, "highest_NQR_line_MHz": 6.86}, "Ni": {"Vzz_1e21_V_per_m2": 1.49, "asymmetry": 0.0, "isotope": "61Ni", "quadrupole_coupling_size_MHz": 5.83, "highest_NQR_line_MHz": 2.92}, "Ga1": {"Vzz_1e21_V_per_m2": 8.73, "asymmetry": 0.0, "Vzz_axis": "along c", "isotope": "69Ga", "quadrupole_coupling_size_MHz": 36.1, "highest_NQR_line_MHz": 18.1}, "Ga2": {"Vzz_1e21_V_per_m2": -4.64, "asymmetry": 0.64, "Vzz_axis": "at 26° to its shortest bond (to Ni)", "isotope": "69Ga", "quadrupole_coupling_size_MHz": 19.2, "highest_NQR_line_MHz": 10.2}}}, "ground_state": {"method": "r²SCAN", "program": "our DFT code", "energy_above_hull_meV_per_atom": 113, "magnetic_order": "none"}, "notes_on_the_results": {"notes": ["By Löwdin's projections, Ga1's p orbital along the axis of Vzz holds 0.55 electrons, and the two across it 0.75 each on average; Ga2's p orbital along the axis of Vzz holds 0.82 electrons, and the two across it 0.71 each on average. These counts move charge from anions to cations, so they compare only between sites with like neighbours, and to about 0.03 electron. In our tests such counts followed large changes of a gradient, but not always those of about 10%.", "At La1, La2 and Ni, a coarser mesh of k-points may change the gradient by up to a quarter, or by 0.04 × 10²¹ V/m² where it is small."]}, "run_times": {"this_property": ["Our DFT code, r²SCAN single point with electric field gradients (12 atoms, 864 k-points): 32 s on 16 vCPUs (Intel Xeon).", "Our DFT code, r²SCAN single point with electric field gradients (12 atoms, 500 k-points): 79 s on 4 vCPUs (Intel Xeon).", "Our DFT code, r²SCAN single point (12 atoms, 500 k-points): 48 s on 4 vCPUs (Intel Xeon).", "Together these used 17 vCPU-minutes."]}}